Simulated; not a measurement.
{"formula": "Sr2Cu4AuGe3", "space_group": "P-4m2", "property": "optical response and colour of a metal", "method": {"name": "r²SCAN", "program": "dft", "known_error": "In our tests on 21 metals, its reflectance near 633 nm missed the measured one by 4 percentage points in the median, but by 19 to 28 in copper, TiN and AuAl₂, and in an earlier test by 38 in VN."}, "notes": ["The spectrum is that of independent particles, without local fields or spin–orbit coupling. The free electrons' damping isn't calculated, but taken as 0.1 eV. The transitions between bands are smeared by 0.1 eV, and their lifetimes, which would smooth peaks and dips, are left out.", "A reflectance is a flat surface's at normal incidence, and the colour is that of its mirror reflection in daylight. They and ε are means over polarisations. The film is free-standing and has that mean ε, and the sunlight is AM1.5G. The sphere is far smaller than the wavelength, and a value for a range is a mean over photon energy.", "r²SCAN puts the filled d bands of Cu too high, so any transitions from them begin too low, in a true metal by some tenths of an eV.", "The lowest plasmon is taken as the first energy at which ε₁ rises through zero with an ε₂ under 2, or under 5 if that zero is sharp. The strongest peak of energy loss can lie far higher. Over 8 eV ε₁ often grazes zero, so the plasmon can be many eV wide, and another zero could have counted. Its energy hasn't been tested against measurement."], "structure": {"cell": {"a": 4.31, "c": 10.086}, "sites": [["Sr", "2g", 0, 0.5, 0.2454], ["Cu", "1a", 0, 0, 0], ["Cu", "1b", 0.5, 0.5, 0], ["Cu", "2g", 0, 0.5, 0.6352], ["Au", "1c", 0.5, 0.5, 0.5], ["Ge", "1d", 0, 0, 0.5], ["Ge", "2g", 0, 0.5, 0.877]], "relaxed_in": "r²SCAN", "starting_structure": "a calculated one from the Alexandria database"}, "values": {"unscreened_plasma_energy_of_free_electrons_eV": 4.6, "least_unscreened_plasma_energy_over_polarisations_eV": 2.61, "polarisation_of_plasmon_and_onset": "across c", "lowest_plasmon_eV": 13.11, "interband_onset_eV": null, "reflectance_percent": {"450 nm": 47, "550 nm": 58, "633 nm": 63, "650 nm": 65}, "permittivity_at_633_nm": {"ε1": -7.9, "ε2": 11}, "interband_ε2": {"0.5 eV": 72, "0.75 eV": 39, "1 eV": 31, "1.25 eV": 24, "1.5 eV": 20, "2 eV": 11, "3 eV": 7.4, "5 eV": 6.5}, "plasmonic_quality_−ε1/ε2_at_633_nm": 0.7, "colour_CIELAB": {"L*": 80, "a*": 0, "b*": 9, "C*": 9}, "sunlight_absorbed_by_an_opaque_piece_percent": 36, "daylight_through_a_10_nm_film_percent": 37, "width_of_hyperbolic_range_eV": 0.0, "absorption_of_a_small_sphere_in_water_um2_per_um3": {"400 to 700 nm": 28, "700 to 1350 nm": 5.3}, "mean_interband_ε2_from_800_to_2500_nm": 34}, "ground_state": {"method": "r²SCAN", "program": "dft", "energy_above_hull_meV_per_atom": 74, "magnetic_order": "none"}, "notes_on_the_results": {"notes": ["The free electrons' plasma energy is 4.60 eV (5.3 across c and 2.6 along c). The plasmon is given for light polarised across c, where the crystal conducts best. With the transitions between bands, the lowest plasmon lies at 13.11 eV, where that polarisation's ε₁ rises through zero and ε₂, with the free electrons' part, is 0.80.", "For light polarised across c, the ε₂ of the transitions between bands is already over 1 at 0.3 eV, the lowest energy that is looked at, so no onset is given. A clear window, in which it stays under 1 just above the plasmon, is looked for only where the plasmon lies under 5 eV.", "At 633 nm, depending on the polarisation, it reflects 60% across c and 68% along c, a contrast of 8 points.", "The absorption of a small sphere of it in water has no strong, clear peak between 0.5 and 5 eV, but rises to 74 μm² per μm³ by 5 eV. The sphere's plasmon needs ε₁ near −3.5 and a small ε₂.", "From 3.03 eV to 4.80 eV, ε₁ is negative for one polarisation and positive for another. But to count as hyperbolic it has to be larger in size than ε₂ in both, and no such range is 0.05 eV wide. Within that stretch it comes nearest at 3.36 eV, where ε is −2.1 + 8.6i across c and 2.6 + 4.8i along c."]}, "run_times": {"this_property": ["r²SCAN single point with independent-particle optics (10 atoms, 294 k-points, 147-point k-mesh for the optics, 146 bands, k·p interpolation between the k-points): 90 s on 4 vCPUs (Intel Xeon)."]}}